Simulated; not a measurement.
{"formula": "BaAl2(P2O7)2", "space_group": "P-1", "property": "point defect", "of": {"defect": "O vacancy", "site": ["O", "2i", 0.0747, 0.6762, 0.2627]}, "method": {"name": "r²SCAN supercell at one k-point, searched from several starting structures in PBEsol, corrected for its size, and set against HSE06's band edges", "program": "VASP 6.6.1, with our DFT code for the band edges and the permittivity, and pydefect 0.10.1 for the correction", "known_error": "Seven anion vacancies' levels were 0.6 eV from measured ones on average; formation energies were 0.5 eV off for Schottky and Frenkel pairs, nearly all in halides, and a like calculation of neutral oxygen vacancies was 0.8 eV off."}, "notes": ["The remaining notes are on the crystal's structure and ground state.", "The gap in r²SCAN is typically 20 to 30% too narrow, by our tests."], "caution": "Some of these results are doubtful; see the notes after them.", "structure": {"cell": {"a": 6.041, "b": 6.088, "c": 7.778, "alpha": 96.59, "beta": 102.3, "gamma": 104.67}, "sites": [["Ba", "1a", 0, 0, 0], ["Al", "2i", 0.3775, 0.6907, 0.2293], ["P", "2i", 0.1808, 0.4648, 0.8073], ["P", "2i", 0.4881, 0.2444, 0.3372], ["O", "2i", 0.0747, 0.6762, 0.2627], ["O", "2i", 0.2259, 0.6382, 0.9772], ["O", "2i", 0.2464, 0.6144, 0.6593], ["O", "2i", 0.3238, 0.3692, 0.2371], ["O", "2i", 0.3328, 0.3001, 0.8288], ["O", "2i", 0.4293, 0.0077, 0.2225], ["O", "2i", 0.4789, 0.2409, 0.5271]], "relaxed_in": "r²SCAN", "starting_structure": "a guess, made by putting other elements into another crystal's structure, and relaxing or resizing it with learned potentials"}, "values": {"host_band_gap_eV": 7.47, "stable_charges": [2, 1, 0, -1, -2], "transition_levels": [{"charges": "+2/+1", "above_valence_band_eV": 2.47, "below_conduction_band_eV": 5.0}, {"charges": "+1/0", "above_valence_band_eV": 2.51, "below_conduction_band_eV": 4.96}, {"charges": "0/-1", "above_valence_band_eV": 6.8, "below_conduction_band_eV": 0.67}, {"charges": "-1/-2", "above_valence_band_eV": 6.81, "below_conduction_band_eV": 0.67}], "formation_energy_with_fermi_level_at_valence_band_top_eV": {"+2": -3.47, "+1": -0.99, "0": 1.52, "-1": 8.32, "-2": 15.13}, "formation_energy_with_fermi_level_in_mid_gap_eV": 1.52, "growth_for_these_energies": {"favours_the_defect": "most", "chemical_potentials_from_elements_at_0_K_eV": {"O": -3.42}, "in_equilibrium_with": ["elemental P", "solid AlPO₄ from the Materials Project", "solid Ba₂P₂O₇ from the Materials Project"]}, "opposite_growth": {"chemical_potentials_from_elements_at_0_K_eV": {"O": -1.1}, "in_equilibrium_with": ["O₂ gas at 1000 K and 1 bar"], "adds_to_formation_energy_eV": 2.32}, "unpaired_electrons": {"+2": 0, "+1": 1, "0": 0, "-1": 1, "-2": 0}, "capture_of_a_carrier": {"charge_before": 1, "captures": "electron", "zero_phonon_line_eV": 4.96, "relaxation_energy_eV": 2.02, "mean_phonon_energy_meV": 87, "huang_rhys_factor": 23.3, "classical_barrier_to_nonradiative_capture_eV": 1.08, "emission_peak_if_radiative_eV": 2.95, "emission_width_at_300_K_eV": 1.02}}, "ground_state": {"method": "r²SCAN", "program": "our DFT code", "energy_above_hull_meV_per_atom": 0, "magnetic_order": "none"}, "notes_on_the_results": {"notes": ["Charges from +2 to −2 were calculated, in a supercell of 84 atoms whose images lie 9.6 Å apart. There, at one mean-value k-point, away from Γ, VASP relaxed twelve defect structures with PBEsol, and then, with r²SCAN, the best at each charge that the defect held. A relaxation stops, often at its first step in the second functional, once it is predicted to gain under 4 meV more in the first or 8 meV in the second, and that gain is counted. One that runs out of steps may have up to 50 meV left. The size correction (after Kumagai and Oba) uses a static permittivity of 5.5 to 7.7 by axis. Of three sites it is on the one that is lowest at a charge of +2, by 0.04 and 0.70 eV in PBEsol. Its other charges were started only there, and on another site its levels may differ. Of the seven sites that O has, only three were calculated.", "Aligned by the mean electrostatic potential, HSE06's valence-band top lies 0.88 eV below r²SCAN's, and its conduction-band bottom 0.27 eV above r²SCAN's, whose gap is 6.32 eV with the supercell's settings. Unless it is said below, a deep level stays put while those edges move, so its depth changes by that edge's shift.", "At a charge of +2, its nearest P (at first 1.51 Å away) moves about 0.75 Å outwards. At a charge of +1, with one unpaired electron and 82% of the atoms' spin on one P and two O, its nearest P (at first 1.51 Å away) moves about 0.1 Å outwards. At a charge of 0, its nearest P (at first 1.51 Å away) moves about 0.15 Å inwards. At a charge of −1, with one unpaired electron and 52% of the atoms' spin on one P, one Ba atom nearby moves 1.0 Å, and then has 8 O at 2.63 to 3.10 Å. At a charge of −2, one Ba atom nearby moves 1.1 Å, and then has 5 O at 2.54 to 2.81 Å.", "At a charge of +1 the defect can capture an electron from the conduction-band bottom, which frees 4.96 eV. The atoms then move, by 4.0 amu^½ Å in mass-weighted distance, and give 2.02 eV to phonons, so the emission peaks at 2.95 eV. Of that relaxation, 0.45 eV is the correction for the cell's size, mostly for the ions' polarisation beyond it. The motion and its forces are only those within the cell. By the forces that set off that motion, the phonons' mean energy is 87 meV, and so the Huang–Rhys factor is 23. That makes the band 0.98 eV wide at half its height in the cold, and 1.02 eV at 300 K. The two states' parabolas cross 1.1 eV up, which is the classical barrier to capture without light. Any error in HSE06's gap passes into these energies. Stiff modes rule the phonons' mean energy, so the Huang–Rhys factor is a lower bound. The electron is taken from its band's edge, though by this method it first traps itself in this crystal, by 0.94 eV, which would lower the zero-phonon line by as much. In our tests in GaN, this method's emission peaks were 0.15 to 0.9 eV too low.", "O₂ is taken as no richer than at 1000 K and 1 bar, and all else is at 0 K. With the Fermi level less than 1.73 eV above the valence-band top its energy is below zero, so it would form until it had pushed the Fermi level back.", "By this method, the last electron at a charge of −1 and −2 is bound hardly more deeply, if at all, than one that traps itself in the perfect crystal, which gains 0.94 eV with its self-interaction avoided. So it may belong or pass to the host, and those charges may not be stable. The charges +1 and −1 are stable by 0.02 eV at most, which is within this method's error, so they may not all be stable. Only the nearest neighbours are listed, so longer bonds may be left out. HSE06 often makes so wide a gap too narrow, by a few tenths of an eV or, in the widest, by over 2 eV, so levels may lie further from one edge or both than is given, and one just inside the true gap may be missed. The edges' error also passes into the formation energies of charged states, and of those with a shallow or localised carrier."]}, "run_times": {"this_property": ["Our DFT code, r²SCAN single point (21 atoms, 45 k-points): 14 s on 4 vCPUs (AMD EPYC).", "Our DFT code, HSE06 single point with band energies (21 atoms, 18 k-points, bands at 2 k-points): 75 s on 16 vCPUs (AMD EPYC).", "Our DFT code, r²SCAN single point with band energies (21 atoms, 80 k-points, bands at 4 k-points): 8 s on 16 vCPUs (AMD EPYC).", "Our DFT code, r²SCAN DFPT Γ-point phonons, permittivity and Born charges with their ground state (21 atoms, 45 k-points, further k-points of its own for the field's response): 46 s on 16 vCPUs (AMD EPYC).", "pydefect, finite-size charge corrections, 15 runs: 2 to 3 s each on 4 vCPUs, summing to 38 s.", "Its runs, timed or not, include those on the perfect crystal, and any on an element, but not those behind its hull of competing phases."]}}